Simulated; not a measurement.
{"formula": "CeYC2Br2", "space_group": "Cm", "property": "one free layer's structure and bands, and the energy to peel it off the crystal", "method": {"name": "r²SCAN+rVV10", "program": "dft", "known_error": "Layers with moments or a Hubbard U are all but untested against measurement, and in our tests of r²SCAN+rVV10 on others its exfoliation energies lay within the wide scatter of measurements for three crystals and 35% under the one measurement for a fourth, and of gapless layers only graphene has been compared, whose work function it put 0.3 eV too low."}, "notes": ["The layer's values leave out spin–orbit coupling.", "The free layer keeps the order of spins that it has within the crystal, and no other was tried.", "Without a Hubbard U, r²SCAN can turn an insulating oxide or halide with moments into a metal, so the real layer may have a gap.", "With f moments and little or no gap, the free layer can settle with other f orbitals filled than the crystal has, which isn't checked directly, and which probably made an exfoliation energy about 75% too large in one test.", "The shortest contact between the crystal's layers is Br–Br.", "The layer was relaxed with about 14 Å of vacuum between its images, keeping its symmetry, and wasn't tested for distortions or unstable vibrations. Its cell is converged to about 0.3% by its stress, with any steps made between relaxations in fixed cells.", "The space group and the ground state are the bulk crystal's, as are the sizes of the errors in the later notes, though their warnings about the method hold for the layer too.", "The remaining notes are on the crystal's structure and ground state.", "r²SCAN leaves the 4f electron of trivalent Ce at the Fermi level, which can make an insulator a metal. A partly filled 4f shell has several states in r²SCAN, and a calculation can end in one that is up to 0.1 eV per atom above the lowest.", "Without a U, r²SCAN+rVV10 can turn an insulating oxide or halide with moments into a metal.", "r²SCAN+rVV10 can give a metal moments that are too large, or that the real one lacks, and can choose the wrong order."], "caution": "The crystal's structure or ground state is in some doubt; see the notes after the results.", "values": {"exfoliation_energy_meV_per_Å2": 14.1, "exfoliation_energy_meV_per_atom": 32, "layer_band_gap_eV": 0.0, "layer_states_at_fermi_level_per_eV_per_atom": 0.39, "layer_work_function_eV": 4.71, "layer_magnetic_order": "ferromagnetic", "layer_net_moment_μB_per_formula_unit": 0.92, "layer_thickness_between_outermost_nuclei_Å": 6.77, "layer_strain_when_freed_percent": 0.0, "layer_spacing_in_the_crystal_Å": 9.91, "shortest_contact_between_layers_Å": 3.86}, "structure": {"free_layer": {"layer_group_in_its_standard_setting": "cm11", "cell": {"a": 3.834, "b": 4.056, "gamma": 118.2}, "columns": ["element", "x", "y", "height_Å", "moment_within_its_sphere_μB"], "atoms": [["Ce", 0.0011, 0.0022, -1.415, 0.79], ["Y", 0.2621, 0.5241, 1.535, 0.0], ["C", 0.7109, 0.4218, -0.217, 0.0], ["C", 0.5532, 0.1064, 0.489, 0.01], ["Br", 0.3349, 0.6698, -3.385, -0.01], ["Br", 0.9185, 0.837, 3.385, 0.0]], "relaxed_in": "r²SCAN+rVV10"}, "bulk_crystal": {"cell": {"a": 7.148, "b": 3.834, "c": 9.932, "beta": 94.25}, "sites": [["Ce", "2a", 0, 0, 0], ["Y", "2a", 0.2915, 0, 0.2982], ["C", "2a", 0.5721, 0, 0.1926], ["C", "2a", 0.7221, 0, 0.1212], ["Br", "2a", 0.313, 0, 0.8016], ["Br", "2a", 0.9676, 0, 0.4845]], "relaxed_in": "r²SCAN+rVV10", "starting_structure": "a calculated one from the Open Quantum Materials Database"}}, "ground_state": {"method": "r²SCAN+rVV10", "program": "dft", "energy_above_hull_meV_per_atom": 14, "magnetic_order": "ferromagnetic", "kind_of_order_is_decided_in_this_method": false}, "notes_on_the_results": {"notes": ["The remaining notes are on the crystal's structure and ground state.", "The crystal's relaxation moved far from the starting structure.", "The magnetic order is undecided, since the lowest states are too close to rank with confidence."]}, "run_times": {"this_property": ["r²SCAN+rVV10 single point, 7 runs (6 atoms, spin-polarised): from 23 s (225 k-points, cell with vacuum) to 2.2 min (1,575 k-points) on 16 vCPUs (Intel Xeon), summing to 7.5 min.", "r²SCAN+rVV10 relaxation in a fixed cell, 3 runs (6 atoms, 225 k-points, spin-polarised, cell with vacuum): from 15 s (5 steps) to 47 s (6 steps) on 16 vCPUs, summing to 98 s.", "r²SCAN+rVV10 single point with band energies (6 atoms, 225 k-points, bands at 268 k-points, spin-polarised, cell with vacuum): 52 s on 16 vCPUs (Intel Xeon).", "Together these used 2.7 vCPU-hours."]}}